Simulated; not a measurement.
{"formula": "Ni2GeO4", "space_group": "Fd-3m", "property": "core-level shift in X-ray photoemission", "of": {"line": "Ge 3d", "reference": "germanium, in space group 227"}, "method": {"name": "r²SCAN without a U or spin–orbit coupling, with a core electron taken out of one atom in a supercell of 112 atoms, and the valence electrons relaxed (ΔSCF). Our own script subtracts the reference crystal's result", "program": "VASP 6.6.1, with our DFT code and pydefect 0.10.1 for a charged supercell's images", "known_error": "Our only tests on magnets were ten lines of Fe, Co, Ni, NiO, Co₃Sn₂S₂, CuBi₂O₄ and VN (to which r²SCAN gives moments), of which divalent Cu's lay 1.5 eV below the measured one, and the others from 0.7 below to 0.4 above, while in ionic oxides without moments most lines were about 1 eV too high."}, "notes": ["The hole leaves the supercell charged. The screening part includes a correction of +0.43 eV for its periodic images, with the electrons' permittivity of 4.6 to 4.7 that our DFT code gives in PBEsol+U.", "Where Ge is bonded to oxygen or fluorine, as here, its line is less sure than usual. In our tests on oxides, a second code's shifts differed from VASP's by 0.3 to 0.5 eV.", "Counted from the valence band's top, as the known error's measurements of such crystals are too, a shift tells as much of that top as of the atom's charge. Counted from the Fermi level, as most spectra are, the line would lie higher by up to that top's real distance from the conduction band. The top is r²SCAN's, whose error differs between kinds of state, so a small shift between two crystals with unlike tops may be the functional's.", "The reference is counted from its valence band's top, so the shift is higher than it would be from its Fermi level, by up to its gap. The reference's hole is corrected for its periodic images, and that is subtracted with it.", "A positive shift is a higher binding energy than the reference's. The initial-state part is from the level's depth in the ground state, and the screening part is positive where the hole is screened less well than in the reference. Satellites, vibrations and surfaces are left out.", "The level's depth is from the crystal's own cell, and the screening part from two runs of the supercell with the same settings, with the hole and without. There the hole's atom is a species of its own, and the others may have softer PAW files.", "The reference was calculated at its measured structure.", "The remaining notes are on the crystal's structure and ground state.", "In our tests on oxides of divalent Mn or Ni, the gap in r²SCAN with a U was mostly too narrow, by up to 1.8 eV.", "r²SCAN+U can choose the wrong magnetic order, or give one to a crystal that really has none."], "caution": "The crystal's structure or ground state is in some doubt; see the notes after the results.", "structure": {"origin_choice": 2, "cell": {"a": 8.239}, "sites": [["Ni", "16c", 0, 0, 0], ["Ge", "8b", 0.375, 0.375, 0.375], ["O", "32e", 0.2503, 0.2503, 0.2503]], "relaxed_in": "r²SCAN+U (U = 2.4 eV on Ni)", "starting_structure": "a calculated one from the Materials Project"}, "values": {"binding_energy_from_the_valence_band_top_eV": 29.77, "binding_energy_shift_eV": 0.41, "initial_state_part_eV": -0.39, "screening_part_eV": 0.81, "counted_from": "the valence band's top", "reference_counted_from": "the valence band's top"}, "ground_state": {"method": "r²SCAN+U", "program": "our DFT code", "energy_above_hull_meV_per_atom": 0, "magnetic_order": "antiferromagnetic"}, "notes_on_the_results": {"notes": ["The spins were started in the crystal's antiferromagnetic order, but without its U. The reference, germanium, is calculated with no moments allowed, so any shift includes what the moments themselves do.", "The remaining notes are on the crystal's structure and ground state.", "Learned potentials relaxed some other structures of this formula and put them higher, and DFT didn't calculate them, so one may still be lower."]}, "run_times": {"this_property": ["Our DFT code, PBEsol+U DFPT permittivity and Born charges with their ground state (28 atoms, 64 k-points, 240-point k-mesh for the field's response in a reduced basis, spin-polarised): 8.9 min on 32 vCPUs (AMD EPYC).", "pydefect, image-charge correction, 2 runs: 2 to 3 s each on 4 vCPUs (AMD EPYC).", "Our DFT code, r²SCAN DFPT permittivity and Born charges with their ground state (2 atoms, 9×9×9 k-mesh, 9×9×9 k-mesh for the density and further k-points of its own for the field's response): 6 s on 4 vCPUs (AMD EPYC).", "Its runs, timed or not, include those on its reference."]}}